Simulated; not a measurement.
{"formula": "ZnGeAs2", "space_group": "I-42d", "property": "relaxed structure and ground state", "method": {"name": "vdW-DF-cx", "program": "VASP 6.6.1", "in_general": "The crystal is relaxed with density functional theory in VASP, a plane-wave PAW code, using vdW-DF-cx, a nonlocal van der Waals functional, with spin. DFT starts from a learned potential's guess (PET-MAD or PET-OMat) where that lies near the starting structure, and from the starting structure too where the guess goes far. A few collinear magnetic orders are tried wherever a moment survives, and the relaxation keeps the starting symmetry unless such an order lowers it. All this is at 0 K, for perfectly ordered crystals, without zero-point energy, spin–orbit coupling or a Hubbard U. VASP gives the energies, forces and stresses, and our own optimiser moves the atoms and the cell, with the stress corrected for the finite cutoff."}, "structure": {"cell": {"a": 5.668, "c": 11.202}, "sites": [["Zn", "4a", 0, 0, 0], ["Ge", "4b", 0, 0, 0.5], ["As", "8d", 0.2491, 0.25, 0.125]], "relaxed_in": "vdW-DF-cx", "starting_structure": "a measured one from the Crystallography Open Database", "before_relaxation": {"space_group": "I-42d", "cell": {"a": 5.67, "c": 11.15}, "sites": [["Zn", "4a", 0, 0, 0], ["Ge", "4b", 0, 0, 0.5], ["As", "8d", 0.264, 0.25, 0.125]]}}, "values": {"volume_Å3_per_atom": 22.49, "density_g_per_cm3": 5.31, "formation_energy_eV_per_atom": -0.128, "band_gap_eV": 0.14, "least_direct_gap_eV": 0.14, "magnetic_order": "none"}, "measured": ["Measured at an unlisted temperature: a = 5.670 Å and c = 11.150 Å (Pfister, Acta Crystallographica 11, 221, 1958; COD 2310650). The relaxed volume is 0.4% larger. In the measured cell, the relaxed fractional coordinates put every atom within 0.09 Å of its measured place."], "notes_on_the_results": {"notes": ["Relaxed ZnGeAs₂: space group I-42d, 8 atoms in the primitive cell, 22.49 Å³ per atom, 5.31 g/cm³", "Neighbours: Zn has 4 As at 2.44 Å [ZnAs₄ tetrahedron]. Ge has 4 As at 2.45 Å [GeAs₄ tetrahedron]. As has 2 Zn at 2.44 Å and 2 Ge at 2.45 Å. The shortest Zn–Zn distance is 3.98 Å, Zn–Ge 3.98 Å and Ge–Ge 3.98 Å.", "Formation energy: −0.128 eV per atom, from hcp Zn (space group P6_3/mmc), Ge (space group Fd-3m) and grey As (space group R-3m).", "Magnetism: no moments survive from a start with parallel spins.", "Band gap (vdW-DF-cx): 0.14 eV, direct, at Γ."]}, "run_times": {"this_calculation": ["VASP, vdW-DF-cx single point, 3 runs (8 atoms): from 41 s (32 k-points, spin-polarised, light settings) to 67 s (147 k-points) on 16 vCPUs (AMD EPYC), summing to 2.5 min.", "The learned potential PET-OMat, finite-difference Hessian to precondition DFT's relaxation (8 atoms): 10 s on 4 vCPUs (AMD EPYC).", "VASP, vdW-DF-cx relaxation (8 atoms, 147 k-points, 3 steps): 98 s on 16 vCPUs (AMD EPYC).", "VASP, vdW-DF-cx single point with band energies (8 atoms, 147 k-points, bands at 89 k-points): 2.6 min on 16 vCPUs (Intel Xeon).", "Together these used 1.8 vCPU-hours."]}}